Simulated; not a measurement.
{"formula": "FeNi6Pd", "space_group": "P-6m2", "property": "plasma frequency and Fermi velocity", "method": {"name": "r²SCAN", "program": "The DFT code and BoltzTraP2 26.3.1", "known_error": "In our tests on 28 metals, its plasma frequencies missed the measured ones by 13% in the median and were mostly too high, most of all in the magnets Fe and FeSn, at 1.7 and 2.6 times the measured."}, "notes": ["BoltzTraP2 interpolated the bands from 1190 irreducible k-points. The sums over the Fermi surface are at 300 K, without spin–orbit coupling. The plasma frequency is Drude's, unscreened. All electrons are taken to have one mean free path λ, which isn't calculated. Correlations that make electrons heavier are left out.", "These are the figures of the magnetic order that is given, and can change much with that order.", "The remaining notes are on the crystal's structure and ground state.", "r²SCAN puts the magnetic metals Cr, Fe and Co too low in energy beside many of their compounds, so one that has been made can seem unstable, most of all where that element is among its competing phases.", "r²SCAN can give a metal moments that are too large, or that the real one lacks, and can choose the wrong order."], "values": {"plasma_frequency_eV": 5.79, "rms_fermi_velocity_1e5_m_per_s": 3.38, "resistivity_times_mean_free_path_1e-16_ohm_m2": 7.25, "lowest_plasma_frequency_eV": 5.65, "highest_plasma_frequency_eV": 6.07, "resistivity_times_mean_free_path_along_best_axis_1e-16_ohm_m2": 5.39, "resistivity_times_mean_free_path_along_worst_axis_1e-16_ohm_m2": 8.77, "spin_polarisation_of_current_percent": 58}, "structure": {"cell": {"a": 5.052, "c": 4.098}, "sites": [["Fe", "1a", 0, 0, 0], ["Ni", "3j", 0.5038, 0.4962, 0], ["Ni", "3k", 0.8304, 0.1696, 0.5], ["Pd", "1d", "1/3", "2/3", 0.5]], "relaxed_in": "r²SCAN", "starting_structure": "a calculated one from the Alexandria database"}, "ground_state": {"method": "r²SCAN", "program": "dft", "energy_above_hull_meV_per_atom": 81, "magnetic_order": "ferromagnetic"}, "notes_on_the_results": {"notes": ["The plasma frequency is 5.65 eV in the ab plane and 6.07 along c, with a root mean square of 5.79.", "The resistivity times λ is 8.77 × 10⁻¹⁶ Ω m² in the ab plane and 5.39 along c, with a harmonic mean of 7.25.", "The mean plasma frequency is 5.15 eV for the majority spin and 2.66 eV for the minority spin, which add in squares. In these sums the two spins have 0.14 and 1.13 states per eV and atom, with root-mean-square velocities of 8.94 and 1.64 × 10⁵ m/s. With one relaxation time, the current's spin polarisation is 58%, in favour of the majority spin."]}, "run_times": {"this_property": ["r²SCAN single point with band energies, 9 runs (8 atoms, 1,200 k-points, spin-polarised): from 25 s (bands at 320 k-points) to 66 s (bands at 397 k-points) on 16 vCPUs, summing to 6.9 min.", "BoltzTraP2, band interpolation and Boltzmann transport, 4 runs (8 atoms, 17 bands): from 36 s (189 irreducible k-points) to 55 s (1,190 irreducible k-points) on 4 vCPUs (AMD EPYC), summing to 2.8 min.", "Together these used 2.0 vCPU-hours."]}}